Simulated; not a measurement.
{"formula": "CaZnCoF6", "space_group": "P-31c", "property": "electric field gradients and quadrupole couplings", "method": {"name": "r²SCAN+U (U = 2.3 eV on Co)", "program": "dft", "known_error": "In our tests on 74 crystals, none a known magnet or with a U, 83 quadrupole couplings lay typically 10% from the measured ones, but small ones can be far off, and in four salts with nearly degenerate d orbitals Fe's Mössbauer splittings were mostly 1.6 to 3 times too large."}, "notes": ["The gradients are for atoms at rest. Vzz is the tensor's principal value of largest size. A coupling is the size of eQVzz/h, for the isotope's tabulated quadrupole moment Q (Stone, IAEA, INDC(NDS)-0833, 2021).", "The gradients are those of the magnetic state, whose order, uneven filling of the orbitals or slight distortion can give a site a gradient or an asymmetry that the structure's symmetry forbids. Where it makes a site's atoms differ, the largest is given. An NQR line leaves out the hyperfine field of that order, which would split it.", "The remaining notes are on the crystal's structure and ground state.", "In our tests on five chlorides and bromides, the gap in r²SCAN with a U was up to 1.5 eV too narrow. We have tested no fluoride, whose gap may be several eV too narrow.", "r²SCAN+U can choose the wrong magnetic order, or give one to a crystal that really has none."], "caution": "The crystal's structure or ground state is in some doubt; see the notes after the results.", "values": {"sites": {"Ca": {"Vzz_1e21_V_per_m2": -0.41, "asymmetry": 0.0, "isotope": "43Ca", "quadrupole_coupling_size_MHz": 0.406, "highest_NQR_line_MHz": 0.087}, "Zn": {"Vzz_1e21_V_per_m2": 1.34, "asymmetry": 0.0, "isotope": "67Zn", "quadrupole_coupling_size_MHz": 3.96, "highest_NQR_line_MHz": 1.19}, "Co": {"Vzz_1e21_V_per_m2": 9.76, "asymmetry": 0.0, "Vzz_axis": "along c", "isotope": "59Co", "quadrupole_coupling_size_MHz": 99.1, "highest_NQR_line_MHz": 21.2}, "F": {"Vzz_1e21_V_per_m2": -6.01, "asymmetry": 0.14}}}, "structure": {"cell": {"a": 5.285, "c": 9.688}, "sites": [["Ca", "2b", 0, 0, 0], ["Zn", "2c", "1/3", "2/3", 0.25], ["Co", "2d", "2/3", "1/3", 0.25], ["F", "12i", -0.0019, 0.3484, 0.6376]], "relaxed_in": "r²SCAN+U (U = 2.3 eV on Co)", "starting_structure": "a calculated one from the Alexandria database"}, "ground_state": {"method": "r²SCAN+U", "program": "dft", "energy_above_hull_meV_per_atom": 22, "magnetic_order": "ferromagnetic", "kind_of_order_is_decided_in_this_method": false}, "notes_on_the_results": {"notes": ["By Löwdin's projections, Co's d orbitals hold 7.19 electrons, and dxy + dx²−y² − (dxz + dyz)/2 − dz² is +0.32, with z along the axis of Vzz. These counts move charge from anions to cations, so they compare only between sites with like neighbours, and to about 0.03 electron. A positive imbalance makes Vzz more positive, but uneven p orbitals, which aren't counted, often outweigh it.", "The remaining notes are on the crystal's structure and ground state.", "The magnetic order is undecided, since the lowest states are too close to rank with confidence.", "The electrons with a U may settle in several states, and this is the lowest that a search found in this cell."]}, "run_times": {"this_property": ["r²SCAN+U single point with electric field gradients (18 atoms, 196 k-points, spin-polarised): 20 s on 16 vCPUs (AMD EPYC).", "r²SCAN+U single point (18 atoms, 196 k-points, spin-polarised): 22 s on 16 vCPUs (AMD EPYC).", "Together these used 11 vCPU-minutes."]}}